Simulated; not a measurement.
{"formula": "Tl2LaMnBr8", "space_group": "P-1", "property": "relaxed structure and formation energy", "method": {"name": "r²SCAN+U+rVV10 (U = 1.7 eV on Mn)", "program": "our DFT code", "known_error": "On oxides and halides with a U in our tests, it missed measured formation enthalpies by 0.03 eV per atom and volumes by 2% on average. Its competing phases and elements may have used any of our builds. Put on one zero, their energies agreed within 0.13 meV per atom in nine of ten, but about one magnetic run in fifty ended in another state."}, "notes": ["A learned potential took the relaxation's first steps, and DFT finished it. No distortion of lower symmetry was looked for, except any that an order of spins or orbitals brings, so the crystal may be unstable against one.", "The values with spin–orbit coupling rest on a further run, with no atom moved and the spins started along c. All the others leave it out. In our tests on six compounds, our DFT code and VASP differed by 0.01 eV per atom on average in the coupling's effect on the formation energy.", "The hull is built from a list of measured and predicted phases of these elements, in the same method. Most of those were relaxed by a learned potential and then loosely by DFT, which in a few left the potential's cell as it was.", "The energies of the metals with a U, and of O₂, F₂ and Cl₂, each have a shift that is fitted to measured formation enthalpies.", "A label such as Br1 counts that element's sites, in the structure's order.", "Our list of phases has no other structure of this formula, so none was compared.", "In our tests on five chlorides and bromides, the gap in r²SCAN with a U was up to 1.5 eV too narrow.", "r²SCAN+U+rVV10 can choose the wrong magnetic order, or give one to a crystal that really has none."], "caution": "Some of these results are doubtful; see the notes after them.", "values": {"formation_energy_eV_per_atom": -1.317, "energy_above_hull_meV_per_atom": 113, "band_gap_eV": 0.17, "gap_is_direct": false, "least_direct_gap_eV": 0.4, "density_g_per_cm3": 5.34, "volume_Å3_per_atom": 32.21, "magnetic_order": "ferromagnetic", "kind_of_order_is_decided_in_this_method": false, "net_moment_μB_per_formula_unit": 4.0, "formation_energy_with_spin_orbit_eV_per_atom": -1.287, "band_gap_with_spin_orbit_eV": 0.16, "dimensions_of_bonding": 3, "is_polar": false, "nearest_neighbours_Å": {"Mn–Br": 2.44, "La–Br": 2.9, "Tl–Br": 3.12}, "neighbours": {"Tl": "7 Br at 3.12 to 3.64 Å [1 more Br at 3.84 Å]", "La": "6 Br (2 at 2.90, 2 at 2.94 and 2 at 3.03 Å) [LaBr₆ octahedron, angles 79 to 101°]", "Mn": "6 Br (2 at 2.44, 2 at 2.56 and 2 at 2.85 Å) [MnBr₆ octahedron, uneven bonds]", "Br1": "1 Mn at 2.44 Å and 2 Tl at 3.26 and 3.48 Å", "Br2": "1 Mn at 2.56 Å, 1 La at 3.03 Å and 1 Tl at 3.39 Å", "Br3": "1 La at 2.90 Å and 2 Tl at 3.12 and 3.24 Å", "Br4": "1 Mn at 2.85 Å, 1 La at 2.94 Å and 2 Tl at 3.39 and 3.64 Å"}, "shortest_distances_of_other_pairs_Å": {"Tl–Tl": 3.86}, "lowest_mixture_of_other_formulas": [{"formula": "Tl2LaBr5", "space_group": "Pnma", "share_of_atoms": 0.5, "formation_energy_eV_per_atom": -1.655, "structure_is_from": "Alexandria"}, {"formula": "MnBr2", "space_group": "P-3m1", "share_of_atoms": 0.25, "formation_energy_eV_per_atom": -1.259, "structure_is_from": "the Materials Project"}, {"formula": "TlBr3", "space_group": "C2/m", "share_of_atoms": 0.167, "formation_energy_eV_per_atom": -0.577, "structure_is_by_analogy": true}, {"formula": "LaBr3", "space_group": "P6_3/m", "share_of_atoms": 0.083, "formation_energy_eV_per_atom": -2.301, "structure_is_from": "the Materials Project"}], "energy_above_that_mixture_meV_per_atom": 113}, "structure": {"cell": {"a": 6.765, "b": 7.241, "c": 8.389, "alpha": 77.5, "beta": 74.47, "gamma": 87.7}, "sites": [["Tl", "2i", 0.5628, 0.5268, 0.705], ["La", "1a", 0, 0, 0], ["Mn", "1b", 0, 0, 0.5], ["Br", "2i", 0.1296, 0.6823, 0.5689], ["Br", "2i", 0.2711, 0.0769, 0.2141], ["Br", "2i", 0.2175, 0.6459, 0.0144], ["Br", "2i", 0.2674, 0.143, 0.658]], "relaxed_in": "r²SCAN+U+rVV10 (U = 1.7 eV on Mn)", "before_relaxation": {"source": "a calculated one from the Alexandria database", "space_group": "P-1", "cell": {"a": 7.105, "b": 7.403, "c": 8.564, "alpha": 87.37, "beta": 87.03, "gamma": 87.43}, "sites": [["Tl", "2i", 0.4965, 0.4928, 0.73], ["La", "1a", 0, 0, 0], ["Mn", "1b", 0, 0, 0.5], ["Br", "2i", 0.1743, 0.7128, 0.5062], ["Br", "2i", 0.2148, 0.1149, 0.2761], ["Br", "2i", 0.2363, 0.6654, 0.0046], ["Br", "2i", 0.2381, 0.1346, 0.7321]]}}, "notes_on_the_results": {"notes": ["The crystal's relaxation moved far from the starting structure.", "Through its 7 Br, Tl shares a face with 1 Tl, edges with 1 Tl and 1 Mn, and corners with 5 La and 3 Mn. Through its 6 Br, La shares edges with 2 Mn, and corners with 10 Tl. Through its 6 Br, Mn shares edges with 2 Tl and 2 La, and corners with 6 Tl.", "The formation energy is relative to hcp Tl, double hcp La, Mn's fitted energy and solid Br₂.", "The magnetic order is undecided, since the lowest states are too close to rank with confidence.", "Occupations of the d shells' natural orbitals, out of 1 for each spin, with U = 1.7 eV on Mn: Mn, majority 1.00 × 3, 0.99, 0.75 and minority 0.22, 0.12, 0.06 × 2, 0.03.", "The electrons with a U may settle in several states, and this is the lowest that a search found in this cell.", "The band gap is indirect, from a point near k = (0.12, 0, 0.52) to the zone-boundary point k = (0, 0.5, 0). Both edges of the gap belong to the majority spin. The least direct gap within one spin lies at a point near k = (0.09, −0.43, 0.16). Here k is in the reciprocal axes of the conventional cell.", "Spin–orbit coupling changes the gap by at most a third, and on average narrows the direct gaps by under a third of the least one, so the bands are taken not to be inverted by it."]}, "run_times": {"relaxation_and_ground_state": ["The learned potential PET-OMat, first guess at the structure, which DFT may not use (12 atoms): 8 s on 4 vCPUs (Intel Xeon).", "Our DFT code, r²SCAN+U+rVV10 single point, 24 runs (spin-polarised): from 6 s (12 atoms, 48 k-points, light settings) to 34 s (12 atoms, 128 k-points) on 16 vCPUs, summing to 6.5 min.", "Our DFT code, r²SCAN+U+rVV10 single point, 2 runs (12 atoms, 18 k-points, spin-polarised, light settings): 15 to 24 s each on 4 vCPUs (Intel Xeon).", "Our DFT code, r²SCAN+U+rVV10 search for the lowest filling of the orbitals, 2 runs (12 atoms, 8 k-points, spin-polarised, light settings): 27 to 32 s each on 4 vCPUs (Intel Xeon).", "Our DFT code, r²SCAN+U+rVV10 relaxation, 4 runs (spin-polarised): from 16 s (12 atoms, 60 k-points, 2 steps) to 46 s (12 atoms, 48 k-points, 14 steps) on 16 vCPUs (Intel Xeon), summing to 2.2 min.", "Our DFT code, r²SCAN+U+rVV10 single point with band energies, 4 runs (12 atoms, spin-polarised): from 15 s (36 k-points, bands at 17 k-points) to 46 s (112 k-points, bands at 195 k-points) on 16 vCPUs (Intel Xeon), summing to 2.2 min.", "Our DFT code, r²SCAN+U+rVV10+SOC single point with band energies, 2 runs (12 atoms, 36 k-points): 36 s (bands at 17 k-points) and 42 s (with a search for the band edges over many further k-points) on 16 vCPUs (Intel Xeon).", "Together these used 3.4 vCPU-hours."]}}